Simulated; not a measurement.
{"formula": "MgHg4Te5", "space_group": "P3m1", "property": "orbital make-up of the electronic states", "method": {"name": "r²SCAN+rVV10, with Löwdin's projections of the states", "program": "our DFT code", "known_error": "In our tests on 61 crystals, our DFT code and VASP agreed within 0.05 eV on a centre and 1 point on a share nine times in ten, but another choice of orbitals often changes a share by 10 to 60% of itself, and typically moves a centre by 0.1 eV, or by 0.3 for an early metal's d and 0.7 for a metal's p."}, "notes": ["Our DFT code projects the states on free atoms' orbitals, made orthogonal by Löwdin's method, and our own script averages over energy, so counts and shares are approximate.", "A shell's centre is the mean energy of the middle 80% of its filled states, over all its element's atoms, and its marks are the means around their 10% and 90% points. Its count includes its share of the bonds, so a formally empty shell has one too.", "Energies are from the Fermi level, and states are counted down to −17 eV. A shell may have gaps between its marks, so its centre is a mean and needn't be a level. Weight in a distant band can pull a mark far out, and the centre too.", "Densities of states are of both spins, and are converged to about 5%, except beside narrow peaks and in dips. Those at the Fermi level are averaged over about 0.1 eV, so beside a steep edge they take in its tail.", "The rest of the states lies in shells that aren't named, such as most elements' outer s, or in no orbital, as between the atoms. Most metals' empty p shells aren't projected on, so their neighbours' counts and shares take in part of that weight.", "These states are calculated without spin–orbit coupling, which would split Hg 5d and Te 5p."], "caution": "The crystal's structure or ground state is in some doubt; see the notes after the results.", "structure": {"cell": {"a": 4.6, "c": 37.673}, "sites": [["Mg", "1a", 0, 0, 0], ["Mg", "1a", 0, 0, 0.1981], ["Hg", "1a", 0, 0, 0.397], ["Hg", "1a", 0, 0, 0.5982], ["Hg", "1a", 0, 0, 0.7995], ["Hg", "1b", "1/3", "2/3", 0.0978], ["Hg", "1b", "1/3", "2/3", 0.2962], ["Hg", "1b", "1/3", "2/3", 0.4976], ["Hg", "1b", "1/3", "2/3", 0.6989], ["Hg", "1b", "1/3", "2/3", 0.8998], ["Te", "1a", 0, 0, 0.1237], ["Te", "1a", 0, 0, 0.3218], ["Te", "1a", 0, 0, 0.5231], ["Te", "1a", 0, 0, 0.7243], ["Te", "1a", 0, 0, 0.9255], ["Te", "1b", "1/3", "2/3", 0.0225], ["Te", "1b", "1/3", "2/3", 0.2208], ["Te", "1b", "1/3", "2/3", 0.4224], ["Te", "1b", "1/3", "2/3", 0.6237], ["Te", "1b", "1/3", "2/3", 0.8247]], "relaxed_in": "r²SCAN+rVV10", "starting_structure": "a calculated one from the Alexandria database"}, "values": {"filled_shells": {"Hg 5d": {"electrons_per_atom": 10.0, "centre_eV": -7.05, "lower_mark_eV": -7.4, "upper_mark_eV": -6.3}, "Te 5s": {"electrons_per_atom": 1.9, "centre_eV": -11.3, "lower_mark_eV": -11.8, "upper_mark_eV": -7.6}, "Te 5p": {"electrons_per_atom": 4.9, "centre_eV": -2.42, "lower_mark_eV": -5.8, "upper_mark_eV": -1.0}}, "states_at_the_fermi_level_per_eV_per_atom": 0.004, "mean_states_per_eV_per_atom_in_ranges_from_the_fermi_level": {"−1.5 to 0 eV": 0.53, "−0.3 to 0 eV": 0.075, "0 to 0.3 eV": 0.002, "0 to 1.5 eV": 0.034}, "shares_at_the_fermi_level_percent": {"Te 5p": 88, "Hg 5d": 9, "the rest": 3}, "states_at_the_fermi_level_per_eV_per_atom_of_its_element": {"Hg 5d": 0.001, "Te 5s": 0.0, "Te 5p": 0.007}}, "ground_state": {"method": "r²SCAN+rVV10", "program": "our DFT code", "energy_above_hull_meV_per_atom": 11, "magnetic_order": "none"}, "notes_on_the_results": {"notes": ["Within 1.5 eV of the Fermi level the density of states, per eV and atom and averaged over about 0.1 eV, is highest (1.25) at −1.45 eV. It stays above half of that from −2.53 to −0.93 eV. Unaveraged, it is under 0.002, as in a gap or a very light band, from about +0.01 to +0.26 eV.", "The remaining notes are on the crystal's structure and ground state.", "The ground state's bands, in r²SCAN+rVV10, touch or overlap only slightly, and that functional can close a real gap."]}, "run_times": {"this_property": ["Our DFT code, r²SCAN+rVV10 single point with density of states (20 atoms, 243 k-points, 867-point k-mesh for the density of states): 3.3 min on 16 vCPUs (AMD EPYC)."]}}